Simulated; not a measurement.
{"formula": "Ba3F8", "space_group": "Cm", "property": "lattice thermal conductivity", "of": {"temperature_K": 300}, "method": {"name": "harmonic phonons by finite displacements in r²SCAN", "program": "Our DFT code for the forces and phonopy 4.13 for the interpolation, with our own scripts for the force constants and sums", "known_error": "In our tests of r²SCAN, 11 of 136 crystals with a measured structure had an imaginary mode, and in 7 crystals whose lowest mode was at 20i to 73i cm⁻¹, VASP's lay within 9 cm⁻¹ of it."}, "notes": ["Wavevectors q are in the reciprocal axes of the conventional cell.", "The remaining notes are on the crystal's structure and ground state.", "Where the moments lie on non-metals, the gap in r²SCAN can be far narrower than a hybrid functional's.", "r²SCAN can choose the wrong magnetic order, or give one to a crystal that really has none."], "caution": "The crystal's structure or ground state is in some doubt; see the notes after the results.", "structure": {"cell": {"a": 7.738, "b": 11.626, "c": 4.328, "beta": 94.58}, "sites": [["Ba", "2a", 0, 0, 0], ["Ba", "4b", 0.0308, 0.3181, 0.4941], ["F", "2a", 0.4301, 0, 0.1047], ["F", "2a", 0.6386, 0, 0.8808], ["F", "4b", 0.1124, 0.2192, 0.0089], ["F", "4b", 0.2144, 0.0832, 0.5301], ["F", "4b", 0.3554, 0.3732, 0.4862]], "relaxed_in": "r²SCAN", "starting_structure": "a calculated one from the Alexandria database"}, "values": {"conductivity_W_per_m_K": null}, "ground_state": {"method": "r²SCAN", "program": "our DFT code", "energy_above_hull_meV_per_atom": 74, "magnetic_order": "ferromagnetic", "kind_of_order_is_decided_in_this_method": false}, "notes_on_the_results": {"notes": ["No conductivity was calculated, since the Boltzmann equation needs every phonon to be real.", "There are imaginary modes at 3 of the 6 wavevectors that were calculated. The lowest calculated mode is 25i cm⁻¹ at q = (1/2, 1/2, 0). It has 75% of its kinetic energy on Ba and 25% on F, and moves the atoms mostly along c. So the crystal would distort at 0 K, unless zero-point motion prevents it. Heat can make such a structure stable, which harmonic phonons can't show.", "The remaining notes are on the crystal's structure and ground state.", "The magnetic order is undecided, since the lowest states are too close to rank with confidence."]}, "run_times": {"this_property": ["Our DFT code, r²SCAN single point (11 atoms, 128 k-points, spin-polarised): 82 s on 4 vCPUs (Intel Xeon).", "Our DFT code, r²SCAN single point, 156 runs (spin-polarised): from 8 s (11 atoms, 128 k-points) to 78 s (22 atoms, 64 k-points) on 16 vCPUs, summing to 86 min.", "Our DFT code, PBEsol single point, 2 runs (11 atoms, spin-polarised): 22 s (54 k-points) and 64 s (216 k-points) on 4 vCPUs (Intel Xeon).", "Our DFT code, PBEsol relaxation (11 atoms, 96 k-points, spin-polarised, 6 steps): 17 s on 16 vCPUs (Intel Xeon).", "Our DFT code, PBEsol single point with band energies, 3 runs (11 atoms, 216 k-points, spin-polarised): from 7 s (bands at 15 k-points) to 28 s (bands at 45 k-points) on 16 vCPUs, summing to 56 s.", "Our DFT code, PBEsol DFPT permittivity and Born charges with their ground state (11 atoms, 216 k-points, further k-points of its own for the field's response, spin-polarised): 2.2 min on 16 vCPUs (Intel Xeon).", "phonopy, phonon spectrum and thermal properties from given force constants (11 atoms): 4 s on 4 vCPUs (AMD EPYC).", "phonopy, phonon density of states from given force constants (11 atoms): 3 s on 4 vCPUs (AMD EPYC).", "Together these used 24 vCPU-hours."]}}